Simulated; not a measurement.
{"formula": "K2FeF5", "space_group": "C2/m", "property": "phonon spectrum", "method": {"name": "harmonic phonons by finite displacements in r²SCAN+U", "program": "The DFT code for the forces and phonopy 4.13 for the interpolation, with our own scripts for the force constants and sums", "known_error": "In our tests of r²SCAN on magnetic insulators, mostly with a U, the highest optical frequency at Γ, without any longitudinal shift, was typically 1% from the measured one and at worst 35% (17 crystals), and the entropy, which lacks the spins' part, up to 22% too low (4)."}, "notes": ["The force constants are from frozen waves at 6 distinct wavevectors, on a superlattice that is at least 11 Å across.", "The LO–TO splitting is from Born charges and ε∞ found by perturbation theory with PBEsol+U, on the crystal as relaxed in PBEsol+U, with a U of 3.5 eV on Fe, so the longitudinal modes and the highest frequency are less sure than the rest.", "The optical frequencies at Γ are without the shift of the longitudinal modes.", "The sums over the modes are given whether or not the crystal survives to each temperature, and leave out anharmonicity, thermal expansion and the spins' part.", "An instability between the calculated wavevectors could be missed, as could a weak one to a uniform strain.", "The Debye temperature is that of a Debye spectrum with the same mean frequency, and can lie far from the usual one, which rests on the sound waves.", "The dispersion's lines are in the reciprocal axes of the conventional cell, and run from Γ up to the wave that doubles the primitive cell. A point with * is interpolated, which is least sure for the lowest branches, and can make a real mode imaginary. At ζ = 0 the longitudinal modes have their shift for that direction.", "Wavevectors q are in the reciprocal axes of the conventional cell.", "The remaining notes are on the crystal's structure and ground state.", "In our tests on five chlorides and bromides, the gap in r²SCAN with a U was up to 1.5 eV too narrow. We have tested no fluoride, whose gap may be several eV too narrow.", "r²SCAN+U can choose the wrong magnetic order, or give one to a crystal that really has none."], "structure": {"cell": {"a": 13.051, "b": 5.716, "c": 7.259, "beta": 118.4}, "sites": [["K", "4i", 0.0276, 0, 0.7542], ["K", "4i", 0.3329, 0, 0.7282], ["Fe", "4i", 0.313, 0, 0.2224], ["F", "4e", 0.25, 0.25, 0], ["F", "4i", 0.1576, 0, 0.1937], ["F", "4i", 0.4438, 0, 0.1708], ["F", "8j", 0.1357, 0.2579, 0.5748]], "relaxed_in": "r²SCAN+U (U = 2.5 eV on Fe)", "starting_structure": "a measured one from the Crystallography Open Database"}, "values": {"has_imaginary_modes": false, "highest_frequency_cm-1": 567, "optical_frequencies_at_gamma_cm-1": [60, 69, 83, 89, 93, 110, 112, 118, 121, 124, 128, 132, 134, 148, 149, 150, 156, 157, 160, 170, 174, 176, 188, 207, 213, 217, 229, 232, 249, 273, 273, 277, 279, 299, 304, 378, 402, 435, 475, 479, 481, 484, 495, 545, 555], "highest_longitudinal_frequency_at_gamma_cm-1": 567, "frequencies_at_zone_boundary_cm-1": {"q = (0, 0, 1/2)": [44, 57, 64, 70, 75, 82, 88, 96, 103, 111, 119, 119, 121, 129, 134, 143, 147, 149, 149, 156, 163, 163, 166, 168, 174, 181, 206, 217, 232, 233, 239, 260, 270, 274, 277, 295, 298, 310, 376, 401, 451, 479, 479, 482, 487, 531, 558, 562], "q = (1, 0, 0)": [46, 59, 67, 68, 78, 91, 100, 100, 104, 110, 115, 116, 123, 126, 132, 138, 138, 149, 149, 157, 158, 159, 166, 168, 172, 173, 203, 224, 233, 233, 246, 262, 272, 274, 275, 280, 289, 309, 376, 400, 429, 477, 485, 498, 499, 547, 552, 557], "q = (1, 0, 1/2)": [51, 60, 71, 73, 81, 88, 94, 106, 106, 107, 112, 115, 127, 129, 130, 134, 141, 144, 150, 156, 156, 165, 166, 172, 179, 194, 205, 206, 220, 229, 232, 268, 269, 274, 276, 277, 306, 310, 376, 403, 449, 476, 479, 483, 486, 549, 553, 564], "q = (1/2, 1/2, 0)": [62, 68, 73, 77, 84, 89, 99, 105, 109, 117, 119, 122, 124, 126, 128, 135, 138, 143, 151, 153, 157, 167, 176, 177, 187, 191, 208, 216, 218, 221, 236, 258, 259, 277, 293, 296, 299, 304, 383, 384, 464, 467, 485, 495, 498, 519, 552, 562], "q = (1/2, 1/2, 1/2)": [71, 72, 84, 88, 89, 92, 99, 102, 105, 110, 114, 116, 121, 127, 128, 137, 141, 144, 148, 154, 163, 166, 172, 178, 187, 193, 216, 218, 220, 226, 234, 248, 249, 274, 291, 295, 301, 307, 387, 388, 457, 471, 484, 497, 497, 518, 550, 557]}, "dispersion_cm-1": {"(ζ, 0, 0)": {"ζ = 0": [0, 0, 0, 60, 69, 83, 89, 93, 111, 112, 118, 124, 125, 128, 132, 134, 148, 149, 150, 156, 157, 170, 174, 176, 188, 190, 207, 213, 217, 232, 240, 263, 273, 273, 277, 279, 299, 308, 378, 402, 435, 479, 481, 484, 495, 545, 553, 557], "ζ = 1/2*": [36, 38, 60, 67, 74, 79, 92, 97, 105, 112, 115, 121, 123, 124, 131, 136, 143, 148, 149, 156, 163, 166, 171, 174, 179, 179, 206, 219, 224, 232, 243, 261, 274, 275, 276, 277, 295, 309, 377, 401, 432, 478, 483, 490, 498, 548, 552, 556], "ζ = 1": [46, 59, 67, 68, 78, 91, 100, 100, 104, 110, 115, 116, 123, 126, 132, 138, 138, 149, 149, 157, 158, 159, 166, 168, 172, 173, 203, 224, 233, 233, 246, 262, 272, 274, 275, 280, 289, 309, 376, 400, 429, 477, 485, 498, 499, 547, 552, 557]}, "(0, ζ, 0)": {"ζ = 0": [0, 0, 0, 63, 69, 84, 89, 93, 110, 112, 118, 121, 124, 131, 134, 148, 149, 150, 156, 157, 160, 168, 170, 176, 176, 188, 207, 213, 217, 229, 249, 273, 273, 274, 279, 283, 299, 304, 378, 403, 435, 475, 479, 484, 495, 545, 555, 560], "ζ = 1/2*": [64, 68, 73, 77, 83, 89, 98, 105, 112, 116, 118, 122, 122, 127, 129, 129, 138, 144, 151, 153, 157, 167, 176, 183, 187, 191, 208, 214, 219, 221, 235, 258, 259, 279, 291, 296, 299, 303, 382, 387, 459, 470, 483, 498, 501, 517, 552, 561], "ζ = 1": [46, 59, 67, 68, 78, 91, 100, 100, 104, 110, 115, 116, 123, 126, 132, 138, 138, 149, 149, 157, 158, 159, 166, 168, 172, 173, 203, 224, 233, 233, 246, 262, 272, 274, 275, 280, 289, 309, 376, 400, 429, 477, 485, 498, 499, 547, 552, 557]}, "(0, 0, ζ)": {"ζ = 0": [0, 0, 0, 60, 69, 83, 90, 93, 111, 112, 118, 124, 128, 132, 134, 137, 149, 150, 156, 157, 159, 161, 174, 176, 184, 188, 207, 213, 217, 230, 232, 273, 273, 277, 279, 291, 299, 304, 382, 402, 435, 478, 479, 481, 484, 545, 554, 560], "ζ = 1/4*": [32, 32, 53, 62, 74, 80, 89, 91, 107, 111, 119, 122, 124, 133, 137, 142, 148, 148, 153, 156, 158, 158, 172, 176, 179, 184, 207, 215, 226, 232, 232, 268, 274, 275, 277, 293, 298, 308, 379, 402, 443, 479, 479, 482, 485, 538, 556, 562], "ζ = 1/2": [44, 57, 64, 70, 75, 82, 88, 96, 103, 111, 119, 119, 121, 129, 134, 143, 147, 149, 149, 156, 163, 163, 166, 168, 174, 181, 206, 217, 232, 233, 239, 260, 270, 274, 277, 295, 298, 310, 376, 401, 451, 479, 479, 482, 487, 531, 558, 562]}}, "density_of_states": {"bin_width_cm-1": 40, "percent_of_modes": [0, 8, 16, 18, 11, 10, 8, 8, 0, 4, 1, 4, 6, 5, 1]}, "mean_frequency_cm-1": 232, "mean_frequency_by_element_cm-1": {"K": 128, "Fe": 283, "F": 263}, "debye_temperature_of_the_mean_frequency_K": 445, "widest_gap_cm-1": 65, "branch_groups": [{"branches": 38, "range_cm-1": [0, 310], "kinetic_energy_percent": {"F": 58, "K": 31, "Fe": 11}}, {"branches": 2, "range_cm-1": [375, 403], "kinetic_energy_percent": {"F": 99}}, {"branches": 8, "range_cm-1": [429, 567], "kinetic_energy_percent": {"F": 76, "Fe": 24}}], "zero_point_energy_meV_per_atom": 43.1, "vibrational_free_energy_meV_per_atom": {"50 K": 43, "100 K": 40, "200 K": 24, "298 K": -1, "600 K": -118, "1000 K": -332}, "vibrational_entropy_J_per_K_mol_atoms": {"50 K": 2.6, "100 K": 9.0, "200 K": 20.3, "298 K": 28.6, "600 K": 44.9, "1000 K": 57.3}, "isochoric_heat_capacity_J_per_K_mol_atoms": {"50 K": 5.8, "100 K": 12.9, "200 K": 19.4, "298 K": 21.9, "600 K": 24.1, "1000 K": 24.6}, "isochoric_specific_heat_at_298_K_J_per_g_K": 0.766, "mean_on_site_force_constant_N_per_m": {"K": 42, "Fe": 353, "F": 102}, "rms_displacement_along_one_axis_at_298_K_Å": {"K": 0.128, "Fe": 0.091, "F": 0.137}, "rms_displacement_along_one_axis_at_0_K_Å": {"K": 0.061, "Fe": 0.042, "F": 0.07}, "rms_displacement_by_axis_at_298_K_Å": {"K": {"a": 0.114, "b": 0.133, "c": 0.13}, "Fe": {"a": 0.094, "b": 0.089, "c": 0.09}, "F": {"a": 0.132, "b": 0.141, "c": 0.137}}}, "ground_state": {"method": "r²SCAN+U", "program": "dft", "energy_above_hull_meV_per_atom": 0, "magnetic_order": "antiferromagnetic"}, "notes_on_the_results": {"notes": ["The zone's boundary is listed only where a wave doubles the cell. The softest mode there has 70% of its kinetic energy on F and 21% on Fe, and moves the atoms mostly along b. F moves furthest.", "The forces are those of its calculated antiferromagnetic order at 0 K."]}, "run_times": {"this_property": ["r²SCAN+U single point (16 atoms, 48 k-points, spin-polarised): 34 s on 4 vCPUs (AMD EPYC).", "r²SCAN+U single point, 129 runs (spin-polarised): from 10 s (16 atoms, 48 k-points) to 34 s (32 atoms, 24 k-points) on 16 vCPUs (AMD EPYC), summing to 46 min.", "PBEsol+U single point (16 atoms, 48 k-points, spin-polarised): 20 s on 4 vCPUs (AMD EPYC).", "PBEsol+U single point (16 atoms, 180 k-points, spin-polarised): 16 s on 16 vCPUs (AMD EPYC).", "PBEsol+U relaxation (16 atoms, 48 k-points, spin-polarised, 5 steps): 16 s on 16 vCPUs (AMD EPYC).", "PBEsol+U single point with band energies, 2 runs (16 atoms, 180 k-points, spin-polarised): 34 s (bands at 79 k-points) and 36 s (bands at 92 k-points) on 16 vCPUs (AMD EPYC).", "PBEsol+U DFPT permittivity and Born charges with their ground state (16 atoms, 48 k-points, further k-points of its own for the field's response, spin-polarised): 30 s on 16 vCPUs (AMD EPYC).", "phonopy, phonon spectrum and thermal properties from given force constants (16 atoms): 20 s on 4 vCPUs (Intel Xeon).", "phonopy, phonon density of states from given force constants (16 atoms): 8 s on 4 vCPUs (Intel Xeon).", "phonopy, phonon dispersion from given force constants (16 atoms): 2 s on 4 vCPUs (Intel Xeon).", "Together these used 13 vCPU-hours."]}}